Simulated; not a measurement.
{"subject": "Diffusion of one Au adatom on monolayer 1T-HfS₂", "series": ["Adatoms on monolayer 1T-HfS₂, in which the adatom changes", "Au adatoms on free-standing monolayers, in which the monolayer changes"], "substrate": "The cell has Hf₁₆S₃₂ and one adatom, in 14.53 × 14.53 Å at 60°, and is 18.4 Å high. The sheet is free-standing, with no atom held, and its unstrained r²SCAN+rVV10 lattice constant is 3.634 Å. The clean slab was relaxed in each semilocal method, also from one random shake, which found nothing lower by over 0.02 eV.", "method": {"r²SCAN+rVV10": "Plane-wave PAW in the DFT code, with a cutoff of 450 eV (the middle of a smooth one), 2 × 2 k-points centred on Γ, Gaussian smearing of 0.01 eV extrapolated to zero, and a dipole correction. Spin is collinear, with a free moment. Each site and saddle is converged to 0.03 eV/Å on DFT's own forces, and each saddle's DFT curvature along its path is negative or nearly zero, unless a doubt says otherwise. Forces had an SCF tolerance of 1e-6 eV an atom, which is looser than the default. Each energy had the default, and the program's search for lower electronic states.", "rev-vdW-DF2": "Converged in the same way at its own lattice constant (-0.1%), with a cutoff of 420 eV. Its points began at r²SCAN+rVV10's, and it had no search of its own for other sites or paths.", "PBEsol": "Converged in the same way at its own lattice constant (-1.0%), with a cutoff of 420 eV. It had a search of its own, from r²SCAN+rVV10's paths. Its search took in a site that another search had found, and that proved lower in this method.", "HSE06+D3(BJ)": "Single points on r²SCAN+rVV10's structures, at 420 eV, with the search for lower electronic states. D3 has its published weights, under which its coefficients can jump along a path, so the barriers are HSE06's without it. Only each route's highest saddle was repeated.", "search": "The learned potential PET-MAD-S v1.6.0 and then PET-OMat-S v1.0.0, corrected to this case's 26 r²SCAN+rVV10 points, proposed the structures. From 8 unlike places it found 4 sites and traced 7 paths between sites. Exchange with the surface's atoms isn't covered. Every energy here is DFT's, but which sites a saddle joins, and the stability of each point in other directions, rest on that corrected potential.", "left_out": "The energies have no zero-point or thermal part, and no spin–orbit coupling. The cell is neutral, and the surface has no defects but those named."}, "known_errors": ["Against 87 measured barriers on flat faces, mostly of metals, r²SCAN+rVV10's median error is 26% (0.08 eV), more often too high than too low, which misses our mark of 20%. Between cases that share an adatom or a substrate and differ by over 0.1 eV, it has the right order in 169 of 186 pairs, with a mean error of 47% of the mean difference. The measurements have errors too, and those of different laboratories sometimes differ severalfold. Only 9 of them aren't on metals (Ge(001), Si(001), TiO2(110), graphene), and there the median error is 31% (0.09 eV), or 26% in PBEsol.", "Against 26 measured adsorption energies of metal atoms, nearly all on metals, r²SCAN+rVV10's median error is 26% (0.53 eV; always guessing the measured median gives 15%), and it binds too strongly in 21. That misses our mark of 10%.", "A harder search from other starts, begun on another potential, was made for 10 random cases of this sort. It changed 1 of 8 barriers by over 0.03 eV (+0.03 eV), and 1 more had a value in only one of the searches. Rearranged structures are only met by chance, and it met one over 0.1 eV below the usual search's lowest in none of those cases. In one its lowest site was 0.4 eV (15%) higher.", "In 5 random cases on sheets, a wider cell changed barriers by a mean of 0.01 eV (2% of their mean size) and at most 0.02 eV, and adsorption energies by a mean of 0.03 eV (1% of their mean size) and at most 0.08 eV. In 1 case the larger cell gave no barrier."], "meanings": "An adsorption energy is from the clean slab and the free atom, and is negative where the atom binds. A barrier for hopping is the highest saddle on the lowest route that was found from the adatom's lowest site to a copy of it, less that site's energy. A structure counts as rearranged, and not as a site, if an atom of the slab has left its place, or if the adatom lies over 2 Å below where it would touch the slab from above (by covalent radii).", "doubts": ["Some of these results are doubtful; see the notes after them."], "energies_eV": {"barrier for hopping, in the easiest direction": {"r²SCAN+rVV10": 0.152, "rev-vdW-DF2": 0.129, "PBEsol": 0.235, "HSE06": 0.035}, "adsorption energy": {"r²SCAN+rVV10": -1.292, "rev-vdW-DF2": -1.218, "PBEsol": -1.79, "HSE06+D3(BJ)": -1.042}}, "agreement_between_methods": ["The barrier for hopping spans 0.200 eV among these 4 methods, or 145% of their mean size.", "The adsorption energy spans 0.748 eV among these 4 methods, or 56% of their mean size.", "They agree on the sign of each energy that more than one of them gives."], "rates_per_second": {"about": "At 25, 100, 250 and 400 °C, for crossing one copy of that saddle from the site that its barrier counts from, by transition-state theory with no tunnelling or recrossing. Every method takes r²SCAN+rVV10's prefactors, which treat the adatom alone, on a held slab, as a quantum harmonic oscillator. The prefactors haven't been checked against measurements, and an error of 0.1 eV in a barrier changes a rate 49-fold at 25 °C and 5.6-fold at 400 °C.", "hopping, in the easiest direction": {"prefactor": "3.5e12, 3.4e12, 3.4e12, 3.4e12 (from vibrations of 1.4, 2.8 and 4.9 THz at the site, and 2.0 and 2.7 THz across the saddle)", "note": "The barrier is under 3 kT from 25 °C in HSE06, and from 250 °C in rev-vdW-DF2, and from 400 °C in r²SCAN+rVV10. The motion is then no longer by separate hops, and the rate is only a scale.", "r²SCAN+rVV10": "9.3e9, 3.0e10, 1.2e11, 2.5e11", "rev-vdW-DF2": "2.3e10, 6.2e10, 1.9e11, 3.7e11", "PBEsol": "3.7e8, 2.3e9, 1.9e10, 5.9e10", "HSE06": "8.9e11, 1.2e12, 1.6e12, 1.9e12", "fastest_over_slowest": "2.4e3, 5.0e2, 84, 31"}}, "routes_in_r²SCAN+rVV10": {"barrier for hopping, in the easiest direction": "Routes of this height span the whole plane. On the corrected potential one of them has 4 moves, of 1.2, 1.2, 1.1 and 1.1 Å, and advances by (3.6, 0.0) Å."}, "sites_and_saddles_in_r²SCAN+rVV10": {"lowest site": {"nearest_neighbours_A": "1 S at 2.26, 1 S at 2.33, 1 Hf at 2.73, 1 Hf at 3.25", "height_over_the_clean_slab's_outermost_atom_A": 0.71, "most_displaced_atom_of_the_slab": "S, by 0.87 Å", "adatom's_Bader_charge_e": 0.05, "adatom's_Hirshfeld_moment_muB": 0.0, "atoms_around_the_adatom_A": "Au 0.00 0.00 0.00; S 2.24 0.23 -0.17; S -2.23 -0.03 -0.67; Hf -0.40 -1.20 -2.42; Hf 1.65 2.09 -1.86; S -0.29 -3.13 -0.80; S -0.27 3.20 -0.60; S -0.13 1.06 -3.43; Hf -2.04 2.13 -2.13; Hf 3.51 -1.04 -2.03"}, "saddle of the hop": {"energy_over_the_lowest_site_eV": 0.152, "place": "0.2 Å from the site above Hf", "nearest_neighbours_A": "2 S at 2.44, 1 S at 2.64, 1 Hf at 2.77", "height_over_the_clean_slab's_outermost_atom_A": 1.23, "most_displaced_atom_of_the_slab": "S, by 0.14 Å", "adatom's_Bader_charge_e": 0.21, "adatom's_Hirshfeld_moment_muB": 0.01, "cell's_moment_muB": 0.5, "adatom's_rough_share_of_the_motion_along_the_path": 0.87, "atoms_around_the_adatom_A": "Au 0.00 0.00 0.00; S 1.94 0.91 -1.18; S -1.94 0.90 -1.18; S 0.00 -2.35 -1.20; Hf 0.00 -0.21 -2.77; S 0.00 3.98 -1.20"}}, "in_the_other_searches": {"PBEsol": {"lowest site": {"place": "the site above a chalcogen of the lower plane", "nearest_neighbours_A": "3 S at 2.37, 3 Hf at 2.96", "size_of_the_adatom's_moment_muB": 0.0}, "saddle of the easiest hop": {"place": "0.3 Å from the site above Hf", "nearest_neighbours_A": "2 S at 2.38, 1 S at 2.65, 1 Hf at 2.75", "size_of_the_adatom's_moment_muB": 0.0}}}, "clean_surface": {"band_edges_on_a_Γ_centred_3x3_mesh_from_the_vacuum_eV": {"r²SCAN+rVV10": [-6.71, -5.08], "HSE06+D3(BJ)": [-7.02, -4.89]}, "the_same_at_the_k_points_of_the_adatom's_runs,_which_can_miss_the_edges": {"r²SCAN+rVV10": [-6.71, -5.08], "HSE06+D3(BJ)": [-7.02, -4.89]}}, "free_atom": {"moment_muB": {"r²SCAN+rVV10": 1.0, "rev-vdW-DF2": 1.0, "PBEsol": 1.0, "HSE06+D3(BJ)": 1.0}}, "notes_on_the_results": {"doubts": ["In r²SCAN+rVV10 the lowest site and saddle of the hop have partly filled or nearly touching levels, so the energy and moment there may depend on the cell and the k-mesh, and no polaron was sought.", "For the lowest site and saddle of the hop, the program warned in HSE06+D3(BJ) of excitonic instability.", "For the lowest site and saddle of the hop, the program warned in HSE06+D3(BJ) that the state's uneven filling of the k-points may be an artefact of exact exchange.", "In HSE06+D3(BJ) the lowest site and saddle of the hop have partly filled or nearly touching levels, so the energy and moment there may depend on the cell and the k-mesh, and no polaron was sought."]}, "run_times": ["r²SCAN+rVV10 scan of a sheet's lattice constant in the DFT code (3 atoms): 15 s on 8 vCPUs (AMD EPYC).", "r²SCAN+rVV10 relaxation of a clean slab (48 atoms): 100 s on 16 vCPUs (AMD EPYC).", "search for sites and paths on the learned potential PET-MAD-S v1.6.0 (49 atoms): 97 s on 8 vCPUs (AMD EPYC).", "r²SCAN+rVV10 single points that steer the search in the DFT code, 6 runs (49 atoms): 54 to 106 s each on 16 vCPUs (AMD EPYC, Intel Xeon).", "search for sites and paths on the learned potential PET-OMat-S v1.0.0, corrected to the DFT points so far, 6 runs (49 atoms): 142 to 270 s each on 8 vCPUs (AMD EPYC, Intel Xeon).", "r²SCAN+rVV10 points that settle a minimum, and its search for lower states, in the DFT code, 2 runs (49 atoms): 237 to 539 s each on 16 vCPUs (AMD EPYC, Intel Xeon).", "r²SCAN+rVV10 points that settle a saddle, and its search for lower states, in the DFT code, 4 runs (49 atoms): 316 to 786 s each on 16 vCPUs (AMD EPYC, Intel Xeon).", "r²SCAN+rVV10 single point of a clean slab, with the search for lower states, in the DFT code (48 atoms): 96 s on 16 vCPUs (AMD EPYC).", "r²SCAN+rVV10 states of a free atom in the DFT code (1 atoms): 21 s on 8 vCPUs (AMD EPYC).", "r²SCAN+rVV10 single point of a clean slab, for its band edges, in the DFT code (48 atoms): 9 s on one H200.", "r²SCAN+rVV10 single points for the adatom's vibrations in the DFT code, 2 runs (49 atoms): 277 to 360 s each on 16 vCPUs (AMD EPYC 9755, Intel Xeon).", "rev-vdW-DF2 scan of a sheet's lattice constant in the DFT code (3 atoms): 22 s on 8 vCPUs (AMD EPYC).", "rev-vdW-DF2 relaxation of a clean slab, 2 runs (48 atoms): 21 to 74 s each on 16 vCPUs (AMD EPYC).", "rev-vdW-DF2 single point of a clean slab, with the search for lower states, in the DFT code (48 atoms): 48 s on 16 vCPUs (AMD EPYC).", "rev-vdW-DF2 states of a free atom in the DFT code (1 atoms): 17 s on 8 vCPUs (AMD EPYC).", "rev-vdW-DF2 points that settle a minimum, and its search for lower states, in the DFT code, 2 runs (49 atoms): 161 to 310 s each on 16 vCPUs (AMD EPYC, Intel Xeon).", "rev-vdW-DF2 points that settle a saddle, and its search for lower states, in the DFT code, 2 runs (49 atoms): 254 to 600 s each on 16 vCPUs (AMD EPYC, Intel Xeon).", "PBEsol scan of a sheet's lattice constant in the DFT code (3 atoms): 12 s on 8 vCPUs (AMD EPYC).", "PBEsol relaxation of a clean slab, 2 runs (48 atoms): 11 to 49 s each on 16 vCPUs (AMD EPYC).", "PBEsol single point of a clean slab, with the search for lower states, in the DFT code (48 atoms): 43 s on 16 vCPUs (AMD EPYC).", "PBEsol states of a free atom in the DFT code (1 atoms): 10 s on 8 vCPUs (AMD EPYC).", "PBEsol points that settle a minimum, and its search for lower states, in the DFT code, 2 runs (49 atoms): 170 to 227 s each on 16 vCPUs (AMD EPYC, Intel Xeon).", "PBEsol points that settle a saddle, and its search for lower states, in the DFT code, 2 runs (49 atoms): 157 to 410 s each on 16 vCPUs (AMD EPYC, Intel Xeon).", "HSE06+D3(BJ) single point of a clean slab, with the search for lower states, in the DFT code (48 atoms): 32 s on one H200.", "HSE06+D3(BJ) states of a free atom in the DFT code (1 atoms): 19 s on 8 vCPUs (AMD EPYC).", "HSE06+D3(BJ) single point of a clean slab, for its band edges, in the DFT code (48 atoms): 13 s on one H200.", "HSE06+D3(BJ) single points, with the search for lower states, in the DFT code (49 atoms): 95 s on one H100.", "r²SCAN+rVV10 points that settle a minimum, and its search for lower states, in the DFT code (49 atoms): 26 s on one H100.", "rev-vdW-DF2 points that settle a minimum, and its search for lower states, in the DFT code (49 atoms): 22 s on one H100.", "PBEsol points that settle a minimum, and its search for lower states, in the DFT code (49 atoms): 27 s on one H100.", "PBEsol single points that steer the search in the DFT code, 3 runs (49 atoms): 8 to 19 s each on one H100."]}